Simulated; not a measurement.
{"material": "amorphous Ti₀.₉Sn₀.₁O₂ on 3C-SiC", "family": "amorphous insulators on silicon, germanium and other cubic channels", "design": {"channel": "3C-SiC", "host": "Ti", "guest": "Sn", "share": 0.1, "nitrogen": 0}, "what": "one cell of amorphous Ti₀.₉Sn₀.₁O₂", "formula": "Sn4Ti31O70", "method": "Quenched from the melt with the learned potential PET-MAD, which also gave the vibrations, and relaxed with its cell in r²SCAN (our DFT code). The gap with vibrations is from one snapshot, so its difference from the gap at rest is noisy. A gap is at Γ. It passes over one filled level for every 20 anions, and up to as many empty ones that are spread over fewer than ten atoms. Our DFT code is version 0.2.0, and VASP is version 6.6.1, in our patched build r10. PET-MAD gives forces in two ways, as the gradient of its energy and by a quicker direct prediction, which needn't agree with it. This cell was quenched with the gradient, and the glasses in the method's own check against measurements with the direct forces. The optical permittivity is from r²SCAN in VASP.", "check_against_measurements": {"summary": "This method failed its check, against internal photoemission from one group on 12 channels and photoemission from seven groups on silicon. Between channels, a change in the insulator's conduction edge over the channel's valence edge was 0.68 eV off (root mean square), where 0.5 was allowed and predicting no change gives 0.70. A change of insulator was 0.69 eV off for electrons, against 0.64, and 0.87 for holes, against 0.92. Without silica, both were about twice as far off as predicting no change. Against internal photoemission, the conduction edges of insulators other than silica lay 0.5 eV too low on silicon, on average, and 0.5 eV too high on germanium. Barriers for holes were 0.7 eV too high on average, and Al₂O₃'s and HfO₂'s on silicon 0.9 to 2.3 eV too high. Nine of the alloy channels weren't compared, SiGe among them. The channel's gap, which the barrier for electrons subtracts, is unchecked, as are the density, the permittivity and the bonds.", "properties": {}}, "caveats": ["By our own rule, a cell is partly crystallised if its cations' strongest Bragg peak is over half a perfect crystal's. Glassy ones have 0.15 to 0.4 of it, and some lie between.", "The hybrid's gaps of these glasses can miss those of real films by about 2 eV either way. Silica's is 9.9 eV against a measured 8.9 (Afanas'ev and Stesmans, 2000)."], "quench_ps": 13.8, "partly_crystallised": false, "density_g_cm3": 3.576, "optical_permittivity_zz": 4.579, "gap_ev": {"r2scan": 3.394, "hse06": 4.602, "dielectric_dependent_pbe0": 5.059, "dielectric_dependent_pbe0_with_vibrations": 4.66}, "cations": {"Sn": {"anions_around": 5.25, "median_bond_angstrom": 2.017}, "Ti": {"anions_around": 5.387, "median_bond_angstrom": 1.918}}, "largest_force_left_ev_angstrom": 0.046, "structure_from_learned_potential": {"lattice_angstrom": [[11.292, 0.0, 0.0], [0.0, 11.292, 0.0], [0.0, 0.0, 11.292]], "sites_fractional": [["Ti", 0.6914, 0.3512, 0.4363], ["O", 0.5349, 0.9885, 0.5097], ["Ti", 0.7214, 0.8508, 0.0526], ["Ti", 0.4665, 0.2597, 0.2701], ["Sn", 0.1173, 0.0409, 0.4386], ["O", 0.9721, 0.2315, 0.1153], ["O", 0.6471, 0.4431, 0.573], ["Ti", 0.3235, 0.1168, 0.9565], ["Ti", 0.3635, 0.7059, 0.3739], ["O", 0.6538, 0.801, 0.2056], ["Ti", 0.1888, 0.9354, 0.0879], ["O", 0.5025, 0.5198, 0.8558], ["O", 0.9929, 0.4514, 0.2896], ["O", 0.8622, 0.8598, 0.7613], ["O", 0.0239, 0.692, 0.4216], ["O", 0.8903, 0.0639, 0.8854], ["O", 0.268, 0.0841, 0.5301], ["Ti", 0.9797, 0.6878, 0.0647], ["O", 0.227, 0.9566, 0.3286], ["O", 0.1576, 0.342, 0.1792], ["O", 0.6524, 0.7361, 0.4687], ["Ti", 0.6093, 0.2363, 0.8924], ["O", 0.2046, 0.9714, 0.9381], ["Sn", 0.6205, 0.8758, 0.3691], ["Ti", 0.5334, 0.4564, 0.6975], ["O", 0.4678, 0.7742, 0.8279], ["Ti", 0.8913, 0.0953, 0.0421], ["O", 0.6774, 0.5392, 0.1902], ["O", 0.4486, 0.8648, 0.3283], ["O", 0.9207, 0.6477, 0.2159], ["O", 0.9973, 0.6377, 0.8939], ["O", 0.4047, 0.3343, 0.1378], ["O", 0.3242, 0.8217, 0.0622], ["O", 0.7736, 0.3431, 0.2882], ["Ti", 0.1361, 0.6188, 0.7914], ["O", 0.7736, 0.5213, 0.4203], ["O", 0.4246, 0.1132, 0.3288], ["Ti", 0.3717, 0.9887, 0.4085], ["Ti", 0.3089, 0.2266, 0.6145], ["O", 0.1032, 0.5618, 0.1126], ["O", 0.3657, 0.581, 0.4776], ["O", 0.2018, 0.3221, 0.5363], ["Ti", 0.3462, 0.8573, 0.8868], ["Ti", 0.1784, 0.3417, 0.3563], ["O", 0.6376, 0.1113, 0.7832], ["Ti", 0.7713, 0.9921, 0.8007], ["O", 0.0514, 0.7262, 0.6908], ["O", 0.0898, 0.8943, 0.545], ["Ti", 0.8285, 0.5059, 0.2649], ["O", 0.2373, 0.6775, 0.9025], ["O", 0.1323, 0.179, 0.3214], ["O", 0.7276, 0.0108, 0.3521], ["O", 0.1603, 0.5029, 0.4215], ["Ti", 0.8172, 0.0391, 0.4816], ["Ti", 0.8794, 0.7062, 0.787], ["O", 0.6156, 0.3397, 0.7759], ["O", 0.9611, 0.1064, 0.4737], ["O", 0.0292, 0.3939, 0.9421], ["O", 0.2932, 0.434, 0.9398], ["O", 0.7447, 0.6464, 0.8328], ["Ti", 0.0781, 0.5941, 0.3056], ["O", 0.4207, 0.9981, 0.9064], ["O", 0.7534, 0.2095, 0.0043], ["O", 0.4243, 0.5763, 0.0843], ["Ti", 0.5721, 0.6494, 0.1609], ["Ti", 0.4344, 0.4204, 0.0105], ["O", 0.4896, 0.65, 0.2987], ["O", 0.8667, 0.8793, 0.4765], ["O", 0.0968, 0.7891, 0.094], ["O", 0.8452, 0.6642, 0.6182], ["O", 0.1798, 0.208, 0.9801], ["Ti", 0.9615, 0.7757, 0.5414], ["O", 0.2396, 0.6677, 0.2661], ["Ti", 0.215, 0.805, 0.6195], ["Sn", 0.26, 0.6545, 0.0814], ["O", 0.55, 0.3505, 0.3789], ["Ti", 0.7108, 0.3201, 0.1188], ["O", 0.2464, 0.6416, 0.6557], ["Ti", 0.2628, 0.4988, 0.5661], ["O", 0.2542, 0.211, 0.765], ["O", 0.4685, 0.1957, 0.6142], ["O", 0.5847, 0.618, 0.6754], ["Ti", 0.6003, 0.1069, 0.605], ["O", 0.6818, 0.9184, 0.9111], ["O", 0.3269, 0.3364, 0.3457], ["Ti", 0.1342, 0.1799, 0.1475], ["O", 0.6054, 0.3786, 0.01], ["O", 0.8539, 0.7738, 0.0125], ["O", 0.2831, 0.08, 0.1173], ["O", 0.4481, 0.2297, 0.9312], ["O", 0.3208, 0.8184, 0.5002], ["O", 0.8543, 0.4379, 0.1015], ["O", 0.6106, 0.7142, 0.0091], ["Sn", 0.1724, 0.3394, 0.8588], ["O", 0.705, 0.1976, 0.5094], ["O", 0.7485, 0.0104, 0.6291], ["Ti", 0.7021, 0.6123, 0.5502], ["O", 0.2691, 0.8799, 0.7411], ["O", 0.6039, 0.2245, 0.1894], ["O", 0.1438, 0.4649, 0.7334], ["Ti", 0.5785, 0.6613, 0.8505], ["O", 0.0504, 0.0302, 0.1143], ["O", 0.3824, 0.4093, 0.6457], ["Ti", 0.0117, 0.3983, 0.0982], ["O", 0.7981, 0.9893, 0.1088]]}, "structure_after_r2scan": {"lattice_angstrom": [[11.558, -0.26, -0.013], [-0.26, 11.43, -0.155], [-0.013, -0.155, 10.83]], "sites_fractional": [["Ti", 0.6955, 0.3709, 0.4507], ["O", 0.5489, 0.9941, 0.5567], ["Ti", 0.7341, 0.8398, 0.0301], ["Ti", 0.4745, 0.2668, 0.2999], ["Sn", 0.119, 0.0258, 0.4191], ["O", 0.9681, 0.2344, 0.1162], ["O", 0.6763, 0.4548, 0.6068], ["Ti", 0.3131, 0.1031, 0.9765], ["Ti", 0.3699, 0.7289, 0.3678], ["O", 0.667, 0.792, 0.1864], ["Ti", 0.1728, 0.9211, 0.1132], ["O", 0.5084, 0.5013, 0.8514], ["O", 0.9822, 0.4764, 0.2883], ["O", 0.8719, 0.8703, 0.7368], ["O", 0.0477, 0.6911, 0.4145], ["O", 0.8892, 0.0757, 0.8773], ["O", 0.2651, 0.0731, 0.5166], ["Ti", 0.9711, 0.6802, 0.0505], ["O", 0.1661, 0.922, 0.2804], ["O", 0.1447, 0.3483, 0.1958], ["O", 0.6613, 0.7482, 0.4988], ["Ti", 0.5962, 0.2294, 0.9007], ["O", 0.2158, 0.9712, 0.9426], ["Sn", 0.6223, 0.8433, 0.3566], ["Ti", 0.528, 0.4452, 0.6909], ["O", 0.4507, 0.7535, 0.8577], ["Ti", 0.8932, 0.0938, 0.042], ["O", 0.6688, 0.5241, 0.1899], ["O", 0.4589, 0.8876, 0.3529], ["O", 0.8873, 0.6567, 0.1882], ["O", 0.9825, 0.6202, 0.8723], ["O", 0.4032, 0.3452, 0.17], ["O", 0.3005, 0.8097, 0.071], ["O", 0.7771, 0.3564, 0.2988], ["Ti", 0.1237, 0.6177, 0.7803], ["O", 0.7649, 0.5451, 0.4245], ["O", 0.4455, 0.115, 0.3472], ["Ti", 0.4176, 0.0143, 0.4669], ["Ti", 0.302, 0.2324, 0.5865], ["O", 0.0985, 0.5732, 0.1147], ["O", 0.3752, 0.607, 0.4722], ["O", 0.1512, 0.2773, 0.5314], ["Ti", 0.3469, 0.8674, 0.9042], ["Ti", 0.183, 0.3195, 0.3764], ["O", 0.641, 0.1008, 0.8004], ["Ti", 0.7778, 0.9923, 0.789], ["O", 0.0584, 0.7451, 0.6948], ["O", 0.0886, 0.9022, 0.5471], ["Ti", 0.8217, 0.5218, 0.2683], ["O", 0.221, 0.6694, 0.8973], ["O", 0.1441, 0.1654, 0.3109], ["O", 0.7128, 0.9936, 0.3573], ["O", 0.1758, 0.4901, 0.4269], ["Ti", 0.8258, 0.0106, 0.4703], ["Ti", 0.8778, 0.7209, 0.7824], ["O", 0.5866, 0.3007, 0.755], ["O", 0.9609, 0.084, 0.434], ["O", 0.0427, 0.3929, 0.9437], ["O", 0.2921, 0.4477, 0.9677], ["O", 0.7236, 0.6693, 0.7658], ["Ti", 0.1021, 0.5832, 0.3112], ["O", 0.4319, 0.9973, 0.9389], ["O", 0.7434, 0.2058, 0.0162], ["O", 0.437, 0.5742, 0.0856], ["Ti", 0.5807, 0.6391, 0.1488], ["Ti", 0.4373, 0.3982, 0.0237], ["O", 0.5096, 0.6874, 0.299], ["O", 0.8707, 0.8597, 0.4612], ["O", 0.0644, 0.8025, 0.0782], ["O", 0.8708, 0.6597, 0.6102], ["O", 0.191, 0.2144, 0.9779], ["Ti", 0.9717, 0.7728, 0.5352], ["O", 0.2581, 0.6547, 0.2598], ["Ti", 0.2133, 0.8209, 0.6238], ["Sn", 0.2706, 0.6263, 0.0673], ["O", 0.5501, 0.3767, 0.4047], ["Ti", 0.7134, 0.325, 0.1258], ["O", 0.2398, 0.6578, 0.6461], ["Ti", 0.2784, 0.5224, 0.5643], ["O", 0.2592, 0.2339, 0.7472], ["O", 0.4523, 0.1764, 0.592], ["O", 0.5454, 0.6074, 0.6598], ["Ti", 0.6062, 0.1362, 0.6296], ["O", 0.6835, 0.8989, 0.8897], ["O", 0.3311, 0.3044, 0.4088], ["Ti", 0.1279, 0.184, 0.1392], ["O", 0.6042, 0.3713, 0.0072], ["O", 0.857, 0.7654, 0.963], ["O", 0.2737, 0.0857, 0.1343], ["O", 0.4375, 0.2363, 0.9449], ["O", 0.3068, 0.8344, 0.4886], ["O", 0.8524, 0.4332, 0.0965], ["O", 0.6351, 0.6858, 0.9925], ["Sn", 0.1845, 0.3486, 0.8573], ["O", 0.6924, 0.2262, 0.5218], ["O", 0.765, 0.0411, 0.6261], ["Ti", 0.7045, 0.6241, 0.5818], ["O", 0.2933, 0.8906, 0.7409], ["O", 0.6005, 0.2394, 0.2087], ["O", 0.1589, 0.4684, 0.7244], ["Ti", 0.5641, 0.6568, 0.8354], ["O", 0.0447, 0.0402, 0.0947], ["O", 0.3776, 0.4117, 0.6294], ["Ti", 0.0064, 0.3991, 0.1043], ["O", 0.8076, 0.9743, 0.1005]]}, "run_times": ["r²SCAN and HSE06 on the channel's crystal in our DFT code (8 atoms): 9 s on 16 vCPUs (AMD EPYC).", "melt and quench of the insulator on the channel with PET-MAD, 10 runs (234 atoms): 547 to 1,617 s each on 16 vCPUs (AMD EPYC, Intel Xeon).", "r²SCAN relaxation of the stack in our DFT code, 10 runs (234 atoms): 91 to 349 s each on 16 vCPUs (AMD EPYC, Intel Xeon).", "melt, quench and vibrations of the glass with PET-MAD, on its energy's gradient, 6 runs (105 atoms): 10,091 to 10,560 s each on 4 vCPUs (AMD EPYC).", "r²SCAN relaxation of the glass in our DFT code, 6 runs (105 atoms): 224 to 748 s each on 16 vCPUs (AMD EPYC, Intel Xeon).", "levels of the glass in our DFT code, once with HSE06 and twice with dielectric-dependent PBE0, 6 runs (105 atoms): 356 to 1,175 s each on 16 vCPUs (AMD EPYC, Intel Xeon)."]}